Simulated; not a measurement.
{"series": "On SnF₄(001), one Sn atom takes 3 of an anionic ligand in exchange for the surface's halide", "what_changes": "the ligand", "about": "These values are gathered from the members' own records, and the series may have further members that aren't given here. A pair of members is compared in the methods that have both. The methods disagree on it if two put it in opposite orders, each by more than any stated margin, and it's otherwise too close to tell if one is within that margin. Signs are counted likewise. A percentage is null where the mean size is within the margin. Agreement between methods doesn't show that they're right.", "quantities": [{"quantity": "the energy to take up the last ligand from its acid, in eV", "methods_and_checks": ["A model of a step in thermal atomic layer etching. Materials and reagents are varied systematically, so this pair needn't be a known or workable etch. Each value is the energy of its equation's right side less the left, so a large positive one is a very unfavourable step. What isn't in square brackets is a gas. Each gas is the one written molecule, though some would condense or form dimers, as those of Al and Ga do strongly. Plane-wave PAW DFT, with no zero-point terms. Learned potentials proposed the structures, r²SCAN+rVV10 converged them, and any other method is a single point on those. RPBE has no dispersion term, so can put a state that dispersion binds, as it does a large adsorbed molecule, far too high. This sort missed our check against the temperatures at which chlorosilanes and TiCl₄ begin to etch fluoride powders, which tests only an order. Over 17 cases, the energy of an atom's whole removal from one flat face in r²SCAN+rVV10 put 28 of 38 like pairs (74%) in the measured order, where the mark was 75% and chance gives 50%. Those cases rest on seven slabs, and no other ligand or sort of surface was tested. With two or more ligands on the atom, one search alone can miss a far lower form. "], "members": [{"member": "Br", "note": "[Sn with 2 Br] + HBr → [Sn with 3 Br] + HF. By a learned potential, the surface with 2 Br on its Sn atom and 2 F fewer is metastable by about 0.9 eV.", "r²SCAN+rVV10": 0.35, "rev-vdW-DF2": 0.06, "RPBE": -0.12, "ωB97M-V": 0.4}, {"member": "CF₃COO", "note": "[Sn with 2 CF₃COO] + CF₃COOH → [Sn with 3 CF₃COO] + HF. By a learned potential, the surface with 3 CF₃COO on its Sn atom and 3 F fewer is metastable by about 0.4 eV.", "r²SCAN+rVV10": 0.25, "HSE06-D3(BJ)": 0.3, "rev-vdW-DF2": -0.07, "ωB97M-V": 0.27}, {"member": "CH₃", "note": "No reliable value was found."}, {"member": "CH₃COO", "note": "[Sn with 2 CH₃COO] + CH₃COOH → [Sn with 3 CH₃COO] + HF. With 3 CH₃COO, the Sn atom has moved 2.3 Å from its site, and is already partly removed.", "r²SCAN+rVV10": -0.01, "HSE06-D3(BJ)": -0.15, "rev-vdW-DF2": -0.04, "RPBE": -0.01, "ωB97M-V": -0.04}, {"member": "Cl", "note": "[Sn with 2 Cl] + HCl → [Sn with 3 Cl] + HF. With 2 Cl, 1 Cl lies under the surface, and no way there was calculated. So that state's energy isn't that of binding on top. With 3 Cl, 1 Cl lies under the surface, and no way there was calculated. So that state's energy isn't that of binding on top. By a learned potential, the surface with 3 Cl on its Sn atom and 3 F fewer is metastable by about 0.8 eV.", "r²SCAN+rVV10": 0.46, "HSE06-D3(BJ)": 0.31, "rev-vdW-DF2": 0.35, "RPBE": 0.45, "ωB97M-V": 0.48}, {"member": "C₂H₅", "note": "[Sn with 2 C₂H₅] + C₂H₆ → [Sn with 3 C₂H₅] + HF. With 3 C₂H₅, 1 C₂H₅ lies under the surface, and no way there was calculated. So that state's energy isn't that of binding on top. With 3 C₂H₅, a ligand is mainly bonded to a neighbouring Sn atom. By a learned potential, the surface with 3 C₂H₅ on its Sn atom and 3 F fewer is metastable by about 1.7 eV.", "r²SCAN+rVV10": 2.03, "HSE06-D3(BJ)": 1.49, "rev-vdW-DF2": 1.23, "ωB97M-V": 1.83}, {"member": "H", "note": "[Sn with 2 H] + H₂ → [Sn with 3 H] + HF. With 2 H, 1 H lies under the surface, and no way there was calculated. So that state's energy isn't that of binding on top. With 3 H, 1 H lies under the surface, and no way there was calculated. So that state's energy isn't that of binding on top. By a learned potential, the surface with 3 H on its Sn atom and 3 F fewer is metastable by about 1.2 eV.", "r²SCAN+rVV10": 1.25, "HSE06-D3(BJ)": 1.0, "rev-vdW-DF2": 0.95, "ωB97M-V": 1.18}, {"member": "HCOO", "note": "[Sn with 2 HCOO] + HCOOH → [Sn with 3 HCOO] + HF.", "r²SCAN+rVV10": 0.06, "HSE06-D3(BJ)": 0.05, "rev-vdW-DF2": 0.14, "RPBE": 0.57, "ωB97M-V": 0.03}, {"member": "I", "note": "[Sn with 2 I] + HI → [Sn with 3 I] + HF. With 3 I, the Sn atom has moved 2.0 Å from its site, and is already partly removed. By a learned potential, the surface with 3 I on its Sn atom and 3 F fewer is metastable by about 1.7 eV.", "r²SCAN+rVV10": 0.16, "HSE06-D3(BJ)": -0.09, "rev-vdW-DF2": -0.25, "RPBE": -0.48}, {"member": "Me₂amd", "note": "[Sn with 2 Me₂amd] + H(Me₂amd) → [Sn with 3 Me₂amd] + HF. With 2 Me₂amd, the Sn atom has moved 2.1 Å from its site, and is already partly removed. With 3 Me₂amd, the Sn atom has moved 3.1 Å from its site, and is already partly removed. Me₂amd is N,N'-dimethylacetamidinate.", "r²SCAN+rVV10": 0.38, "HSE06-D3(BJ)": 0.27, "rev-vdW-DF2": 0.25, "RPBE": 1.23}, {"member": "NH₂", "note": "[Sn with 2 NH₂] + NH₃ → [Sn with 3 NH₂] + HF.", "r²SCAN+rVV10": 0.15, "HSE06-D3(BJ)": -0.01, "rev-vdW-DF2": -0.01, "RPBE": 0.13, "ωB97M-V": 0.09}, {"member": "NMe₂", "note": "[Sn with 2 NMe₂] + HNMe₂ → [Sn with 3 NMe₂] + HF. With 3 NMe₂, the Sn atom has moved 2.1 Å from its site, and is already partly removed. NMe₂ is dimethylamide. By a learned potential, the surface with 3 NMe₂ on its Sn atom and 3 F fewer is metastable by about 1.9 eV.", "r²SCAN+rVV10": 0.99, "HSE06-D3(BJ)": 0.95, "rev-vdW-DF2": 0.43, "RPBE": 0.46}, {"member": "OCH₃", "note": "[Sn with 2 OCH₃] + CH₃OH → [Sn with 3 OCH₃] + HF.", "r²SCAN+rVV10": 0.21, "HSE06-D3(BJ)": 0.23, "rev-vdW-DF2": 0.09, "RPBE": 0.49, "ωB97M-V": 0.15}, {"member": "OH", "note": "[Sn with 2 OH] + H₂O → [Sn with 3 OH] + HF. With 3 OH, 1 OH lies under the surface, and no way there was calculated. So that state's energy isn't that of binding on top.", "r²SCAN+rVV10": 0.01, "HSE06-D3(BJ)": -0.1, "rev-vdW-DF2": -0.13, "RPBE": -0.12, "ωB97M-V": -0.01}, {"member": "SCH₃", "note": "[Sn with 2 SCH₃] + CH₃SH → [Sn with 3 SCH₃] + HF. By a learned potential, the surface with 3 SCH₃ on its Sn atom and 3 F fewer is metastable by about 1.2 eV.", "r²SCAN+rVV10": 0.3, "HSE06-D3(BJ)": 0.07, "rev-vdW-DF2": -0.06, "RPBE": 0.12, "ωB97M-V": 0.32}, {"member": "acac", "note": "[Sn with 2 acac] + Hacac → [Sn with 3 acac] + HF. With 3 acac, the Sn atom has moved 4.6 Å from its site, and is already partly removed. acac is acetylacetonate. By a learned potential, the surface with 3 acac on its Sn atom and 3 F fewer is metastable by about 0.8 eV. Its own record lists a doubt.", "r²SCAN+rVV10": 0.54, "HSE06-D3(BJ)": 0.24, "rev-vdW-DF2": 0.51, "RPBE": 0.54}, {"member": "acnac", "note": "[Sn with 2 acnac] + Hacnac → [Sn with 3 acnac] + HF. With 2 acnac, the Sn atom has moved 2.9 Å from its site, and is already partly removed. With 3 acnac, the Sn atom has moved 3.3 Å from its site, and is already partly removed. acnac is 4-iminopent-2-en-2-olate. By a learned potential, the surface with 3 acnac on its Sn atom and 3 F fewer is metastable by about 0.5 eV.", "r²SCAN+rVV10": -0.08, "HSE06-D3(BJ)": -0.04, "rev-vdW-DF2": -0.1, "RPBE": 1.02, "ωB97M-V": -0.23}, {"member": "dmae", "note": "[Sn with 2 dmae] + Hdmae → [Sn with 3 dmae] + HF. dmae is 2-dimethylaminoethoxide. By a learned potential, the surface with 3 dmae on its Sn atom and 3 F fewer is metastable by about 0.3 eV.", "r²SCAN+rVV10": 0.03, "HSE06-D3(BJ)": -0.03, "rev-vdW-DF2": 0.0, "RPBE": 0.63, "ωB97M-V": -0.07}, {"member": "hfac", "note": "[Sn with 2 hfac] + Hhfac → [Sn with 3 hfac] + HF. With 3 hfac, the Sn atom has moved 2.7 Å from its site, and is already partly removed. hfac is hexafluoroacetylacetonate. By a learned potential, the surface with 3 hfac on its Sn atom and 3 F fewer is metastable by about 0.5 eV. Its own record lists a doubt.", "r²SCAN+rVV10": 0.76, "HSE06-D3(BJ)": 0.87, "rev-vdW-DF2": 1.09, "ωB97M-V": 0.67}, {"member": "tfac", "note": "[Sn with 2 tfac] + Htfac → [Sn with 3 tfac] + HF. With 3 tfac, the Sn atom has moved 2.4 Å from its site, and is already partly removed. tfac is trifluoroacetylacetonate. By a learned potential, the surface with 3 tfac on its Sn atom and 3 F fewer is metastable by about 0.8 eV. Its own record lists a doubt.", "r²SCAN+rVV10": 0.64, "HSE06-D3(BJ)": 0.61, "rev-vdW-DF2": 0.82, "RPBE": 1.79, "ωB97M-V": 0.52}]}, {"quantity": "the energy for the atom to leave with its ligands, in eV", "methods_and_checks": ["A model of a step in thermal atomic layer etching. Materials and reagents are varied systematically, so this pair needn't be a known or workable etch. Each value is the energy of its equation's right side less the left, so a large positive one is a very unfavourable step. What isn't in square brackets is a gas. Each gas is the one written molecule, though some would condense or form dimers, as those of Al and Ga do strongly. Plane-wave PAW DFT, with no zero-point terms. Learned potentials proposed the structures, r²SCAN+rVV10 converged them, and any other method is a single point on those. RPBE has no dispersion term, so can put a state that dispersion binds, as it does a large adsorbed molecule, far too high. This sort missed our check against the temperatures at which chlorosilanes and TiCl₄ begin to etch fluoride powders, which tests only an order. Over 17 cases, the energy of an atom's whole removal from one flat face in r²SCAN+rVV10 put 28 of 38 like pairs (74%) in the measured order, where the mark was 75% and chance gives 50%. Those cases rest on seven slabs, and no other ligand or sort of surface was tested. With two or more ligands on the atom, one search alone can miss a far lower form. "], "members": [{"member": "Br", "note": "[Sn with 3 Br] → [vacancy] + SnFBr₃. By a learned potential, the surface with 3 Br on its Sn atom and 3 F fewer is metastable by about 0.7 eV.", "r²SCAN+rVV10": 2.4, "HSE06-D3(BJ)": 2.17, "rev-vdW-DF2": 1.57, "RPBE": -0.29, "ωB97M-V": 2.07}, {"member": "CF₃COO", "note": "[Sn with 3 CF₃COO] → [vacancy] + SnF(CF₃COO)₃. By a learned potential, the surface with 3 CF₃COO on its Sn atom and 3 F fewer is metastable by about 0.4 eV.", "r²SCAN+rVV10": 3.47, "HSE06-D3(BJ)": 2.81, "rev-vdW-DF2": 2.64, "RPBE": 0.39, "ωB97M-V": 3.31}, {"member": "CH₃", "note": "No reliable value was found."}, {"member": "CH₃COO", "note": "[Sn with 3 CH₃COO] → [vacancy] + SnF(CH₃COO)₃. With 3 CH₃COO, the Sn atom has moved 2.3 Å from its site, and is already partly removed.", "r²SCAN+rVV10": 3.98, "HSE06-D3(BJ)": 3.54, "rev-vdW-DF2": 2.95, "RPBE": 0.67, "ωB97M-V": 3.9}, {"member": "Cl", "note": "[Sn with 3 Cl] → [vacancy] + SnFCl₃. With 3 Cl, 1 Cl lies under the surface, and no way there was calculated. So that state's energy isn't that of binding on top. By a learned potential, the surface with 3 Cl on its Sn atom and 3 F fewer is metastable by about 0.8 eV.", "r²SCAN+rVV10": 2.77, "HSE06-D3(BJ)": 2.5, "rev-vdW-DF2": 1.79, "RPBE": -0.26, "ωB97M-V": 2.57}, {"member": "C₂H₅", "note": "[Sn with 3 C₂H₅] → [vacancy] + SnF(C₂H₅)₃. With 3 C₂H₅, 1 C₂H₅ lies under the surface, and no way there was calculated. So that state's energy isn't that of binding on top. With 3 C₂H₅, a ligand is mainly bonded to a neighbouring Sn atom. By a learned potential, the surface with 3 C₂H₅ on its Sn atom and 3 F fewer is metastable by about 1.7 eV.", "r²SCAN+rVV10": 2.84, "HSE06-D3(BJ)": 2.75, "rev-vdW-DF2": 2.4, "ωB97M-V": 2.66}, {"member": "H", "note": "[Sn with 3 H] → [vacancy] + SnH₃F. With 3 H, 1 H lies under the surface, and no way there was calculated. So that state's energy isn't that of binding on top. By a learned potential, the surface with 3 H on its Sn atom and 3 F fewer is metastable by about 1.2 eV.", "r²SCAN+rVV10": 3.64, "HSE06-D3(BJ)": 3.42, "rev-vdW-DF2": 2.84, "RPBE": 1.39, "ωB97M-V": 3.44}, {"member": "HCOO", "note": "[Sn with 3 HCOO] → [vacancy] + SnF(HCOO)₃.", "r²SCAN+rVV10": 3.81, "HSE06-D3(BJ)": 3.32, "rev-vdW-DF2": 2.69, "RPBE": 0.28, "ωB97M-V": 3.73}, {"member": "I", "note": "[Sn with 3 I] → [vacancy] + SnFI₃. With 3 I, the Sn atom has moved 2.0 Å from its site, and is already partly removed. By a learned potential, the surface with 3 I on its Sn atom and 3 F fewer is metastable by about 1.7 eV.", "r²SCAN+rVV10": 2.32, "HSE06-D3(BJ)": 2.17, "rev-vdW-DF2": 1.73, "RPBE": -0.06, "ωB97M-V": 2.1}, {"member": "Me₂amd", "note": "[Sn with 3 Me₂amd] → [vacancy] + SnF(Me₂amd)₃. With 3 Me₂amd, the Sn atom has moved 3.1 Å from its site, and is already partly removed.", "r²SCAN+rVV10": 5.08, "HSE06-D3(BJ)": 4.62, "rev-vdW-DF2": 4.23, "RPBE": 0.98}, {"member": "NH₂", "note": "[Sn with 3 NH₂] → [vacancy] + SnF(NH₂)₃.", "r²SCAN+rVV10": 5.67, "HSE06-D3(BJ)": 5.38, "rev-vdW-DF2": 4.84, "RPBE": 2.87, "ωB97M-V": 5.38}, {"member": "NMe₂", "note": "[Sn with 3 NMe₂] → [vacancy] + SnF(NMe₂)₃. With 3 NMe₂, the Sn atom has moved 2.1 Å from its site, and is already partly removed. By a learned potential, the surface with 3 NMe₂ on its Sn atom and 3 F fewer is metastable by about 1.9 eV.", "r²SCAN+rVV10": 4.66, "HSE06-D3(BJ)": 3.99, "rev-vdW-DF2": 3.98, "RPBE": 1.33, "ωB97M-V": 4.33}, {"member": "OCH₃", "note": "[Sn with 3 OCH₃] → [vacancy] + SnF(OCH₃)₃.", "r²SCAN+rVV10": 4.97, "HSE06-D3(BJ)": 4.35, "rev-vdW-DF2": 3.85, "RPBE": 1.29, "ωB97M-V": 4.78}, {"member": "OH", "note": "[Sn with 3 OH] → [vacancy] + SnF(OH)₃. With 3 OH, 1 OH lies under the surface, and no way there was calculated. So that state's energy isn't that of binding on top.", "r²SCAN+rVV10": 5.45, "HSE06-D3(BJ)": 5.03, "rev-vdW-DF2": 4.3, "RPBE": 2.36, "ωB97M-V": 5.2}, {"member": "SCH₃", "note": "[Sn with 3 SCH₃] → [vacancy] + SnF(SCH₃)₃. By a learned potential, the surface with 3 SCH₃ on its Sn atom and 3 F fewer is metastable by about 1.2 eV.", "r²SCAN+rVV10": 3.84, "HSE06-D3(BJ)": 3.55, "rev-vdW-DF2": 3.03, "RPBE": 0.45, "ωB97M-V": 3.54}, {"member": "acac", "note": "[Sn with 3 acac] → [vacancy] + SnF(acac)₃. With 3 acac, the Sn atom has moved 4.6 Å from its site, and is already partly removed. By a learned potential, the surface with 3 acac on its Sn atom and 3 F fewer is metastable by about 0.8 eV. Its own record lists a doubt.", "r²SCAN+rVV10": 4.15, "HSE06-D3(BJ)": 3.98, "rev-vdW-DF2": 3.48, "RPBE": 1.38, "ωB97M-V": 4.1}, {"member": "acnac", "note": "[Sn with 3 acnac] → [vacancy] + SnF(acnac)₃. With 3 acnac, the Sn atom has moved 3.3 Å from its site, and is already partly removed. By a learned potential, the surface with 3 acnac on its Sn atom and 3 F fewer is metastable by about 0.5 eV.", "r²SCAN+rVV10": 5.36, "HSE06-D3(BJ)": 5.03, "rev-vdW-DF2": 4.52, "RPBE": 1.66, "ωB97M-V": 5.36}, {"member": "dmae", "note": "[Sn with 3 dmae] → [vacancy] + SnF(dmae)₃. By a learned potential, the surface with 3 dmae on its Sn atom and 3 F fewer is metastable by about 0.3 eV.", "r²SCAN+rVV10": 5.64, "HSE06-D3(BJ)": 4.84, "rev-vdW-DF2": 4.8, "RPBE": 1.24, "ωB97M-V": 5.55}, {"member": "hfac", "note": "[Sn with 3 hfac] → [vacancy] + SnF(hfac)₃. With 3 hfac, the Sn atom has moved 2.7 Å from its site, and is already partly removed. By a learned potential, the surface with 3 hfac on its Sn atom and 3 F fewer is metastable by about 0.5 eV. Its own record lists a doubt.", "r²SCAN+rVV10": 2.98, "HSE06-D3(BJ)": 2.13, "rev-vdW-DF2": 1.81, "ωB97M-V": 2.81}, {"member": "tfac", "note": "[Sn with 3 tfac] → [vacancy] + SnF(tfac)₃. With 3 tfac, the Sn atom has moved 2.4 Å from its site, and is already partly removed. By a learned potential, the surface with 3 tfac on its Sn atom and 3 F fewer is metastable by about 0.8 eV. Its own record lists a doubt.", "r²SCAN+rVV10": 3.64, "HSE06-D3(BJ)": 3.07, "rev-vdW-DF2": 2.67, "RPBE": -0.39, "ωB97M-V": 3.53}]}, {"quantity": "the energy of the whole removal from this site, in eV", "methods_and_checks": ["A model of a step in thermal atomic layer etching. Materials and reagents are varied systematically, so this pair needn't be a known or workable etch. Each value is the energy of its equation's right side less the left, so a large positive one is a very unfavourable step. What isn't in square brackets is a gas. Each gas is the one written molecule, though some would condense or form dimers, as those of Al and Ga do strongly. Plane-wave PAW DFT, with no zero-point terms. Learned potentials proposed the structures, r²SCAN+rVV10 converged them, and any other method is a single point on those. RPBE has no dispersion term, so can put a state that dispersion binds, as it does a large adsorbed molecule, far too high. This sort missed our check against the temperatures at which chlorosilanes and TiCl₄ begin to etch fluoride powders, which tests only an order. Over 17 cases, the energy of an atom's whole removal from one flat face in r²SCAN+rVV10 put 28 of 38 like pairs (74%) in the measured order, where the mark was 75% and chance gives 50%. Those cases rest on seven slabs, and no other ligand or sort of surface was tested. With two or more ligands on the atom, one search alone can miss a far lower form. "], "members": [{"member": "Br", "note": "[surface] + 3 HBr → [vacancy] + SnFBr₃ + 3 HF.", "r²SCAN+rVV10": 2.89, "HSE06-D3(BJ)": 2.04, "rev-vdW-DF2": 1.59, "RPBE": -0.14, "ωB97M-V": 2.56}, {"member": "CF₃COO", "note": "[surface] + 3 CF₃COOH → [vacancy] + SnF(CF₃COO)₃ + 3 HF.", "r²SCAN+rVV10": 4.18, "HSE06-D3(BJ)": 3.85, "rev-vdW-DF2": 3.05, "RPBE": 1.79, "ωB97M-V": 4.05}, {"member": "CH₃", "note": "[surface] + 3 CH₄ → [vacancy] + SnF(CH₃)₃ + 3 HF.", "r²SCAN+rVV10": 6.72, "HSE06-D3(BJ)": 5.73, "rev-vdW-DF2": 5.19, "RPBE": 3.48, "ωB97M-V": 6.14}, {"member": "CH₃COO", "note": "[surface] + 3 CH₃COOH → [vacancy] + SnF(CH₃COO)₃ + 3 HF.", "r²SCAN+rVV10": 3.77, "HSE06-D3(BJ)": 3.42, "rev-vdW-DF2": 2.65, "RPBE": 1.43, "ωB97M-V": 3.6}, {"member": "Cl", "note": "[surface] + 3 HCl → [vacancy] + SnFCl₃ + 3 HF.", "r²SCAN+rVV10": 3.42, "HSE06-D3(BJ)": 2.64, "rev-vdW-DF2": 2.13, "RPBE": 0.4, "ωB97M-V": 3.08}, {"member": "C₂H₅", "note": "[surface] + 3 C₂H₆ → [vacancy] + SnF(C₂H₅)₃ + 3 HF.", "r²SCAN+rVV10": 6.8, "HSE06-D3(BJ)": 5.84, "rev-vdW-DF2": 5.24, "RPBE": 3.71, "ωB97M-V": 6.26}, {"member": "H", "note": "[surface] + 3 H₂ → [vacancy] + SnH₃F + 3 HF.", "r²SCAN+rVV10": 5.66, "HSE06-D3(BJ)": 4.56, "rev-vdW-DF2": 4.23, "RPBE": 2.28, "ωB97M-V": 5.02}, {"member": "HCOO", "note": "[surface] + 3 HCOOH → [vacancy] + SnF(HCOO)₃ + 3 HF.", "r²SCAN+rVV10": 3.94, "HSE06-D3(BJ)": 3.62, "rev-vdW-DF2": 2.82, "RPBE": 1.56, "ωB97M-V": 3.8}, {"member": "I", "note": "[surface] + 3 HI → [vacancy] + SnFI₃ + 3 HF.", "r²SCAN+rVV10": 2.59, "HSE06-D3(BJ)": 1.67, "rev-vdW-DF2": 1.29, "ωB97M-V": 2.29}, {"member": "Me₂amd", "note": "[surface] + 3 H(Me₂amd) → [vacancy] + SnF(Me₂amd)₃ + 3 HF.", "r²SCAN+rVV10": 4.52, "HSE06-D3(BJ)": 3.87, "rev-vdW-DF2": 3.25, "RPBE": 2.37, "ωB97M-V": 4.22}, {"member": "NH₂", "note": "[surface] + 3 NH₃ → [vacancy] + SnF(NH₂)₃ + 3 HF.", "r²SCAN+rVV10": 6.04, "HSE06-D3(BJ)": 5.23, "rev-vdW-DF2": 4.59, "RPBE": 2.94, "ωB97M-V": 5.57}, {"member": "NMe₂", "note": "[surface] + 3 HNMe₂ → [vacancy] + SnF(NMe₂)₃ + 3 HF.", "r²SCAN+rVV10": 6.14, "HSE06-D3(BJ)": 5.35, "rev-vdW-DF2": 4.65, "RPBE": 3.38, "ωB97M-V": 5.69}, {"member": "OCH₃", "note": "[surface] + 3 CH₃OH → [vacancy] + SnF(OCH₃)₃ + 3 HF.", "r²SCAN+rVV10": 5.41, "HSE06-D3(BJ)": 4.8, "rev-vdW-DF2": 4.01, "RPBE": 2.45, "ωB97M-V": 5.09}, {"member": "OH", "note": "[surface] + 3 H₂O → [vacancy] + SnF(OH)₃ + 3 HF.", "r²SCAN+rVV10": 5.36, "HSE06-D3(BJ)": 4.72, "rev-vdW-DF2": 3.99, "RPBE": 2.29, "ωB97M-V": 5.02}, {"member": "SCH₃", "note": "[surface] + 3 CH₃SH → [vacancy] + SnF(SCH₃)₃ + 3 HF.", "r²SCAN+rVV10": 3.99, "HSE06-D3(BJ)": 3.12, "rev-vdW-DF2": 2.58, "RPBE": 1.04, "ωB97M-V": 3.68}, {"member": "acac", "note": "[surface] + 3 Hacac → [vacancy] + SnF(acac)₃ + 3 HF. Its own record lists a doubt.", "r²SCAN+rVV10": 4.2, "HSE06-D3(BJ)": 3.86, "rev-vdW-DF2": 3.25, "RPBE": 2.32, "ωB97M-V": 3.85}, {"member": "acnac", "note": "[surface] + 3 Hacnac → [vacancy] + SnF(acnac)₃ + 3 HF.", "r²SCAN+rVV10": 4.32, "HSE06-D3(BJ)": 3.83, "rev-vdW-DF2": 3.27, "RPBE": 2.42, "ωB97M-V": 3.97}, {"member": "dmae", "note": "[surface] + 3 Hdmae → [vacancy] + SnF(dmae)₃ + 3 HF.", "r²SCAN+rVV10": 3.75, "HSE06-D3(BJ)": 3.39, "rev-vdW-DF2": 2.63, "RPBE": 2.16, "ωB97M-V": 3.48}, {"member": "hfac", "note": "[surface] + 3 Hhfac → [vacancy] + SnF(hfac)₃ + 3 HF. Its own record lists a doubt.", "r²SCAN+rVV10": 4.02, "HSE06-D3(BJ)": 3.72, "rev-vdW-DF2": 3.08, "RPBE": 2.22, "ωB97M-V": 3.76}, {"member": "tfac", "note": "[surface] + 3 Htfac → [vacancy] + SnF(tfac)₃ + 3 HF. Its own record lists a doubt.", "r²SCAN+rVV10": 4.12, "HSE06-D3(BJ)": 3.78, "rev-vdW-DF2": 3.17, "RPBE": 2.37, "ωB97M-V": 3.73}]}, {"quantity": "the energy of the whole removal from the bulk crystal, in eV", "methods_and_checks": ["A model of a step in thermal atomic layer etching. Materials and reagents are varied systematically, so this pair needn't be a known or workable etch. Each value is the energy of its equation's right side less the left, so a large positive one is a very unfavourable step. What isn't in square brackets is a gas. Each gas is the one written molecule, though some would condense or form dimers, as those of Al and Ga do strongly. Plane-wave PAW DFT, with no zero-point terms. Learned potentials proposed the structures, r²SCAN+rVV10 converged them, and any other method is a single point on those. RPBE has no dispersion term, so can put a state that dispersion binds, as it does a large adsorbed molecule, far too high. This sort missed our check against the temperatures at which chlorosilanes and TiCl₄ begin to etch fluoride powders, which tests only an order. Over 17 cases, the energy of an atom's whole removal from one flat face in r²SCAN+rVV10 put 28 of 38 like pairs (74%) in the measured order, where the mark was 75% and chance gives 50%. Those cases rest on seven slabs, and no other ligand or sort of surface was tested. With two or more ligands on the atom, one search alone can miss a far lower form. "], "members": [{"member": "Br", "note": "[Sn's share of the crystal] + 3 HBr → SnFBr₃ + 3 HF.", "r²SCAN+rVV10": 0.45, "HSE06-D3(BJ)": -0.26, "rev-vdW-DF2": -0.22, "RPBE": -1.31, "ωB97M-V": 0.23}, {"member": "CF₃COO", "note": "[Sn's share of the crystal] + 3 CF₃COOH → SnF(CF₃COO)₃ + 3 HF.", "r²SCAN+rVV10": 1.75, "HSE06-D3(BJ)": 1.56, "rev-vdW-DF2": 1.24, "RPBE": 0.62, "ωB97M-V": 1.72}, {"member": "CH₃", "note": "[Sn's share of the crystal] + 3 CH₄ → SnF(CH₃)₃ + 3 HF.", "r²SCAN+rVV10": 4.28, "HSE06-D3(BJ)": 3.43, "rev-vdW-DF2": 3.38, "RPBE": 2.31, "ωB97M-V": 3.8}, {"member": "CH₃COO", "note": "[Sn's share of the crystal] + 3 CH₃COOH → SnF(CH₃COO)₃ + 3 HF.", "r²SCAN+rVV10": 1.34, "HSE06-D3(BJ)": 1.12, "rev-vdW-DF2": 0.84, "RPBE": 0.26, "ωB97M-V": 1.27}, {"member": "Cl", "note": "[Sn's share of the crystal] + 3 HCl → SnFCl₃ + 3 HF.", "r²SCAN+rVV10": 0.99, "HSE06-D3(BJ)": 0.34, "rev-vdW-DF2": 0.32, "RPBE": -0.77, "ωB97M-V": 0.74}, {"member": "C₂H₅", "note": "[Sn's share of the crystal] + 3 C₂H₆ → SnF(C₂H₅)₃ + 3 HF.", "r²SCAN+rVV10": 4.37, "HSE06-D3(BJ)": 3.54, "rev-vdW-DF2": 3.43, "RPBE": 2.54, "ωB97M-V": 3.92}, {"member": "H", "note": "[Sn's share of the crystal] + 3 H₂ → SnH₃F + 3 HF.", "r²SCAN+rVV10": 3.23, "HSE06-D3(BJ)": 2.26, "rev-vdW-DF2": 2.41, "RPBE": 1.1, "ωB97M-V": 2.69}, {"member": "HCOO", "note": "[Sn's share of the crystal] + 3 HCOOH → SnF(HCOO)₃ + 3 HF.", "r²SCAN+rVV10": 1.51, "HSE06-D3(BJ)": 1.33, "rev-vdW-DF2": 1.01, "RPBE": 0.38, "ωB97M-V": 1.47}, {"member": "I", "note": "[Sn's share of the crystal] + 3 HI → SnFI₃ + 3 HF.", "r²SCAN+rVV10": 0.16, "HSE06-D3(BJ)": -0.63, "rev-vdW-DF2": -0.52, "RPBE": -1.61, "ωB97M-V": -0.04}, {"member": "Me₂amd", "note": "[Sn's share of the crystal] + 3 H(Me₂amd) → SnF(Me₂amd)₃ + 3 HF.", "r²SCAN+rVV10": 2.09, "HSE06-D3(BJ)": 1.57, "rev-vdW-DF2": 1.44, "RPBE": 1.19, "ωB97M-V": 1.89}, {"member": "NH₂", "note": "[Sn's share of the crystal] + 3 NH₃ → SnF(NH₂)₃ + 3 HF.", "r²SCAN+rVV10": 3.61, "HSE06-D3(BJ)": 2.93, "rev-vdW-DF2": 2.78, "RPBE": 1.76, "ωB97M-V": 3.24}, {"member": "NMe₂", "note": "[Sn's share of the crystal] + 3 HNMe₂ → SnF(NMe₂)₃ + 3 HF.", "r²SCAN+rVV10": 3.7, "HSE06-D3(BJ)": 3.06, "rev-vdW-DF2": 2.84, "ωB97M-V": 3.35}, {"member": "OCH₃", "note": "[Sn's share of the crystal] + 3 CH₃OH → SnF(OCH₃)₃ + 3 HF.", "r²SCAN+rVV10": 2.98, "HSE06-D3(BJ)": 2.5, "rev-vdW-DF2": 2.2, "RPBE": 1.28, "ωB97M-V": 2.76}, {"member": "OH", "note": "[Sn's share of the crystal] + 3 H₂O → SnF(OH)₃ + 3 HF.", "r²SCAN+rVV10": 2.93, "HSE06-D3(BJ)": 2.42, "rev-vdW-DF2": 2.18, "RPBE": 1.11, "ωB97M-V": 2.68}, {"member": "SCH₃", "note": "[Sn's share of the crystal] + 3 CH₃SH → SnF(SCH₃)₃ + 3 HF.", "r²SCAN+rVV10": 1.56, "HSE06-D3(BJ)": 0.82, "rev-vdW-DF2": 0.77, "RPBE": -0.14, "ωB97M-V": 1.34}, {"member": "acac", "note": "[Sn's share of the crystal] + 3 Hacac → SnF(acac)₃ + 3 HF. Its own record lists a doubt.", "r²SCAN+rVV10": 1.77, "HSE06-D3(BJ)": 1.56, "rev-vdW-DF2": 1.43, "RPBE": 1.15, "ωB97M-V": 1.51}, {"member": "acnac", "note": "[Sn's share of the crystal] + 3 Hacnac → SnF(acnac)₃ + 3 HF.", "r²SCAN+rVV10": 1.88, "HSE06-D3(BJ)": 1.53, "rev-vdW-DF2": 1.46, "RPBE": 1.24, "ωB97M-V": 1.64}, {"member": "dmae", "note": "[Sn's share of the crystal] + 3 Hdmae → SnF(dmae)₃ + 3 HF.", "r²SCAN+rVV10": 1.32, "HSE06-D3(BJ)": 1.09, "rev-vdW-DF2": 0.81, "RPBE": 0.98, "ωB97M-V": 1.14}, {"member": "hfac", "note": "[Sn's share of the crystal] + 3 Hhfac → SnF(hfac)₃ + 3 HF. Its own record lists a doubt.", "r²SCAN+rVV10": 1.59, "HSE06-D3(BJ)": 1.42, "rev-vdW-DF2": 1.27, "RPBE": 1.04, "ωB97M-V": 1.42}, {"member": "tfac", "note": "[Sn's share of the crystal] + 3 Htfac → SnF(tfac)₃ + 3 HF. Its own record lists a doubt.", "r²SCAN+rVV10": 1.68, "HSE06-D3(BJ)": 1.48, "rev-vdW-DF2": 1.36, "RPBE": 1.2, "ωB97M-V": 1.4}]}]}